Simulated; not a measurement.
{"formula": "CsCrTiF6", "space_group": "C2", "property": "effective masses", "method": {"name": "r²SCAN+U without spin–orbit coupling or phonons, as the bare bands' conductivity masses, averaged over each edge's carriers at 300 K", "program": "The DFT code and BoltzTraP2 26.3.1"}, "notes": ["A carrier's mass is the harmonic mean over directions.", "The distance to the next band is the least at one k-point, among the states within 0.1 eV of the edge.", "A density-of-states mass is that of one band with both spins which would hold as many carriers.", "The moments are held in their order, which a real crystal may have lost at 300 K. Another order, even of nearly the same energy, can halve or double a heavy mass.", "Values are capped at 50 mₑ. A heavier mass is only rough, and the interpolation's noise can make it far too light.", "These masses can depend strongly on the U, and with the same U two codes differed by a quarter in one of our tests. Real carriers in such a crystal may hop as small polarons, which are left out.", "Coordinates of k are in the reciprocal axes of the conventional cell.", "The remaining notes are on the crystal's structure and ground state.", "In our tests on five chlorides and bromides, the gap in r²SCAN with a U was up to 1.5 eV too narrow. We have tested no fluoride, whose gap may be several eV too narrow.", "r²SCAN+U can choose the wrong magnetic order, or give one to a crystal that really has none.", "With a U, an order of the d orbitals can distort a crystal far more than it really does."], "caution": "Some of these results are doubtful; see the notes after them.", "structure": {"cell": {"a": 10.426, "b": 10.792, "c": 7.265, "beta": 132.41}, "sites": [["Cs", "2a", 0, 0, 0], ["Cs", "2b", 0, 0.2549, 0.5], ["Cr", "4c", 0.0001, 0.6261, 0.7502], ["Ti", "4c", 0.25, 0.3759, 0.2497], ["F", "2a", 0, 0.3179, 0], ["F", "2a", 0, 0.7015, 0], ["F", "2b", 0, 0.551, 0.5], ["F", "2b", 0, 0.9339, 0.5], ["F", "4c", 0.2009, 0.5194, 0.373], ["F", "4c", 0.2019, 0.7322, 0.8742], ["F", "4c", 0.2155, 0.4754, 0.0041], ["F", "4c", 0.2155, 0.7762, 0.5048]], "relaxed_in": "r²SCAN+U (U = 1 eV on Cr and 1.4 eV on Ti)", "starting_structure": "a calculated one from the Alexandria database"}, "values": {"electron_mass_mₑ": 10, "electron_masses_by_direction_mₑ": {"at 4° from the normal to the bc plane": 3.9, "at 4° from c": 50, "along b": "over 50"}, "electron_density_of_states_mass_mₑ": 6.2, "effective_density_of_conduction_states_at_300_K_per_cm3": 3.8e+20, "conduction_bottom_at": "zone-boundary point k = (0, 1, 0)", "distance_to_the_next_conduction_band_of_its_spin_eV": 0.07, "distance_to_the_conduction_bottom_of_the_other_spin_eV": 0.7, "hole_mass_mₑ": 9.9, "hole_masses_by_direction_mₑ": {"at 8° from the normal to the ab plane": 7.1, "along b": 7.3, "at 8° from a": 41}, "hole_density_of_states_mass_mₑ": 10, "effective_density_of_valence_states_at_300_K_per_cm3": 8.1e+20, "valence_top_at": "zone-boundary point k = (0, 1, 0)", "distance_to_the_next_valence_band_of_its_spin_eV": 0.0, "distance_to_the_valence_top_of_the_other_spin_eV": "over 3"}, "ground_state": {"method": "r²SCAN+U", "program": "dft", "energy_above_hull_meV_per_atom": 8, "magnetic_order": "ferromagnetic"}, "notes_on_the_results": {"notes": ["Electrons, whose edge lies at the zone-boundary point k = (0, 1, 0): 3.85 mₑ at 4° from the normal to the bc plane, 49.7 at 4° from c and 51 along b, with a harmonic mean of 10.0. Their density-of-states mass, that of one band with both spins which would hold as many carriers as all their valleys do, is 6.16 mₑ. At the edge's own wavevector, the next band of its spin lies 0.17 eV higher. Among the states within 0.1 eV of the edge, that vertical distance falls to about 0.07 eV. The other spin's edge lies about 0.70 eV higher.", "Holes, whose edge lies at the zone-boundary point k = (0, 1, 0): 7.10 mₑ at 8° from the normal to the ab plane, 7.30 along b and 40.6 at 8° from a, with a harmonic mean of 9.92. Their density-of-states mass, that of one band with both spins which would hold as many carriers as all their valleys do, is 10.1 mₑ. At the edge's own wavevector, the next band of its spin lies 0.08 eV lower. Among the states within 0.1 eV of the edge, that vertical distance falls to zero. The other spin's edge lies about 5.08 eV lower.", "The gap of these bands, 1.46 eV, is well under HSE06's, 2.97, but HSE06 can overstate the gaps of such compounds, so either may be the nearer.", "The remaining notes are on the crystal's structure and ground state.", "The crystal's structure is within 0.1 Å of space group C2/c.", "The crystal's relaxation began in space group Imma with 18 atoms in the primitive cell, and didn't keep that symmetry.", "The lowest calculated mixture of competing phases rests on the fitted energy of Cr, with which that metal's compounds are usually off by 0.1 eV for each of its atoms, and seldom by over 0.3. Alloys and other metal-rich compounds of Cr are left out in r²SCAN+U, and one of them might lower the mixture."], "on_the_method": {"known_error": "We have no test on magnets or on bands as narrow as its electrons' and holes', whose masses depend strongly on the functional and the U, and whose real carriers often hop as small polarons."}}, "run_times": {"this_property": ["r²SCAN+U single point with band energies, 5 runs (18 atoms, 5×5×5 k-mesh, spin-polarised): from 45 s (bands at 60 k-points) to 2.8 min (bands at 320 k-points) on 16 vCPUs (Intel Xeon), summing to 8.8 min.", "BoltzTraP2, band interpolation and Boltzmann transport (18 atoms, 6 bands, 376 irreducible k-points): 6 s on 4 vCPUs (Intel Xeon).", "Together these used 2.3 vCPU-hours."]}}